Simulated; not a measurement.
{"formula": "Sc4NiC2", "space_group": "Cmcm", "property": "Bader charges", "method": {"name": "r²SCAN, with Bader's analysis of the density", "program": "our DFT code", "known_error": "In our tests on over 100 crystals, our DFT code's and VASP's mean charges of an element differed by 0.01 e in the median, and by about 0.3 e at most, in perchlorates, where our DFT code's match a calculation with all the electrons."}, "notes": ["Sites are numbered by element in the order of the structure's list, and are given only where an element's atoms differ by 0.05 e or more.", "A Bader charge is not an oxidation state: in a salt it's usually smaller, and in an alloy it also counts how the atoms share the space.", "Our own script averages the atoms' charges, and gives any maximum of the density on a bond between two like atoms of a non-metal or metalloid to those atoms.", "Electrons between the atoms, as in an electride, count as an atom's unless the density has a maximum there.", "The remaining notes are on the crystal's structure and ground state.", "r²SCAN can give a metal moments that are too large, or that the real one lacks, and can choose the wrong order."], "caution": "The crystal's structure or ground state is in some doubt; see the notes after the results.", "structure": {"cell": {"a": 3.381, "b": 10.995, "c": 11.751}, "sites": [["Sc", "4a", 0, 0, 0], ["Sc", "4c", 0, 0.4444, 0.25], ["Sc", "8f", 0, 0.2669, 0.6055], ["Ni", "4c", 0, 0.1199, 0.25], ["C", "8f", 0, 0.366, 0.0667]], "relaxed_in": "r²SCAN", "starting_structure": "a calculated one from the Alexandria database"}, "values": {"mean_charges_e": {"Sc": 1.59, "Ni": -1.88, "C": -2.23}, "charges_of_unlike_sites_e": {"Sc1": 1.7, "Sc2": 1.5, "Sc3": 1.57}, "mean_basin_volumes_Å3": {"Sc": 11.2, "Ni": 26.9, "C": 18.7}}, "ground_state": {"method": "r²SCAN", "program": "our DFT code", "energy_above_hull_meV_per_atom": 108, "magnetic_order": "ferromagnetic", "kind_of_order_is_decided_in_this_method": false}, "notes_on_the_results": {"notes": ["The remaining notes are on the crystal's structure and ground state.", "The magnetic order is undecided, since the lowest states are too close to rank with confidence."]}, "run_times": {"this_property": ["Our DFT code, r²SCAN single point with Bader charges (14 atoms, 600 k-points, spin-polarised): 67 s on 16 vCPUs (Intel Xeon)."]}}